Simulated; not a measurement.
{"formula": "Li8GeO6", "space_group": "P6_3cm", "property": "phonon spectrum", "method": {"name": "harmonic phonons by finite displacements in r²SCAN", "program": "The DFT code for the forces and phonopy 4.13 for the interpolation, with our own scripts for the force constants and sums", "known_error": "In our tests of r²SCAN on insulators without moments, the highest optical frequency at Γ, without any longitudinal shift, was typically 1.3% from the measured one (91 crystals) and the entropy at 298 K 1.2% (62), with nine in ten within about 6 and 4%, but one soft polar mode was 30% too low."}, "notes": ["The force constants are from frozen waves at 4 distinct wavevectors, on a superlattice that is at least 10 Å across.", "The LO–TO splitting is from Born charges and ε∞ found by perturbation theory with r²SCAN.", "The optical frequencies at Γ are without the shift of the longitudinal modes.", "The sums over the modes are given whether or not the crystal survives to each temperature, and leave out anharmonicity and thermal expansion.", "An instability between the calculated wavevectors could be missed, as could a weak one to a uniform strain.", "The Debye temperature is that of a Debye spectrum with the same mean frequency, and can lie far from the usual one, which rests on the sound waves.", "The dispersion's lines are in the reciprocal axes of the conventional cell, and run from Γ up to the wave that doubles the primitive cell. A point with * is interpolated, which is least sure for the lowest branches, and can make a real mode imaginary. At ζ = 0 the longitudinal modes have their shift for that direction.", "The remaining notes are on the crystal's structure and ground state.", "The gap in r²SCAN is typically 20 to 30% too narrow, by our tests."], "caution": "The crystal's structure or ground state is in some doubt; see the notes after the results.", "structure": {"cell": {"a": 5.473, "c": 10.673}, "sites": [["Li", "4b", "1/3", "2/3", 0], ["Li", "6c", 0.3125, 0, 0.1399], ["Li", "6c", 0.3969, 0, 0.7793], ["Ge", "2a", 0, 0, 0.4108], ["O", "2a", 0, 0, 0.2427], ["O", "4b", "1/3", "2/3", 0.1911], ["O", "6c", 0.3065, 0, 0.9578]], "relaxed_in": "r²SCAN", "starting_structure": "a measured one from the Crystallography Open Database"}, "values": {"has_imaginary_modes": false, "highest_frequency_cm-1": 820, "optical_frequencies_at_gamma_cm-1": [120, 120, 159, 159, 163, 191, 191, 218, 227, 228, 228, 248, 248, 257, 264, 283, 283, 284, 284, 292, 304, 311, 314, 333, 333, 334, 340, 340, 347, 378, 379, 379, 389, 389, 400, 400, 410, 412, 412, 419, 419, 431, 431, 434, 443, 443, 449, 461, 461, 463, 465, 465, 465, 477, 477, 480, 484, 484, 489, 489, 501, 501, 517, 517, 524, 555, 559, 559, 572, 572, 584, 603, 616, 621, 621, 636, 636, 642, 671, 680, 745, 745, 746, 746, 752, 766, 783], "highest_longitudinal_frequency_at_gamma_cm-1": 820, "frequencies_at_zone_boundary_cm-1": {"A": [73, 73, 73, 73, 110, 110, 180, 180, 180, 180, 228, 228, 237, 237, 237, 237, 243, 243, 286, 286, 286, 286, 308, 308, 330, 330, 337, 337, 337, 337, 363, 363, 364, 364, 371, 371, 371, 371, 414, 414, 414, 414, 428, 428, 428, 428, 449, 449, 453, 453, 453, 453, 472, 472, 472, 472, 486, 486, 486, 486, 487, 487, 506, 506, 506, 506, 508, 508, 566, 566, 566, 566, 594, 594, 616, 616, 629, 629, 629, 629, 662, 662, 746, 746, 746, 746, 748, 748, 790, 790], "M": [129, 140, 147, 148, 152, 157, 174, 181, 198, 206, 211, 215, 220, 223, 245, 250, 252, 254, 279, 280, 283, 295, 298, 298, 302, 315, 319, 329, 331, 343, 344, 346, 357, 360, 366, 368, 368, 375, 375, 387, 397, 399, 409, 414, 416, 425, 428, 436, 438, 443, 448, 448, 451, 458, 459, 463, 475, 485, 485, 493, 498, 505, 509, 520, 533, 534, 550, 558, 564, 570, 572, 579, 580, 585, 587, 622, 633, 649, 656, 663, 666, 675, 676, 709, 755, 757, 782, 790, 791, 792], "L": [136, 136, 148, 148, 148, 148, 180, 180, 195, 195, 222, 222, 233, 233, 235, 235, 259, 259, 276, 276, 290, 290, 291, 291, 315, 315, 321, 321, 339, 339, 343, 343, 360, 360, 361, 361, 381, 381, 387, 387, 397, 397, 408, 408, 414, 414, 434, 434, 438, 438, 445, 445, 453, 453, 472, 472, 472, 472, 491, 491, 503, 503, 511, 511, 541, 541, 560, 560, 560, 560, 577, 577, 582, 582, 596, 596, 643, 643, 665, 665, 667, 667, 695, 695, 756, 756, 787, 787, 791, 791]}, "dispersion_cm-1": {"(ζ, 0, 0)": {"ζ = 0": [0, 0, 0, 120, 120, 159, 159, 163, 191, 192, 218, 227, 228, 228, 248, 257, 264, 265, 283, 284, 284, 284, 292, 304, 311, 314, 333, 334, 340, 340, 342, 347, 378, 379, 379, 389, 391, 400, 401, 410, 412, 412, 419, 429, 431, 431, 434, 443, 443, 449, 461, 463, 465, 465, 465, 465, 477, 477, 480, 484, 489, 489, 501, 501, 512, 517, 524, 555, 559, 559, 564, 572, 584, 603, 614, 616, 621, 636, 636, 642, 645, 671, 680, 745, 745, 746, 752, 766, 783, 820], "ζ = 1/4*": [78, 85, 121, 130, 133, 149, 175, 190, 205, 209, 210, 214, 234, 240, 245, 248, 256, 260, 262, 272, 276, 278, 290, 296, 312, 314, 322, 336, 336, 344, 348, 359, 369, 372, 377, 378, 381, 384, 394, 402, 402, 409, 412, 416, 420, 423, 424, 433, 438, 444, 448, 450, 452, 455, 469, 470, 481, 483, 488, 491, 499, 502, 505, 508, 527, 529, 540, 550, 553, 567, 569, 576, 590, 591, 602, 619, 636, 643, 645, 645, 655, 671, 679, 718, 750, 751, 772, 781, 784, 811], "ζ = 1/2": [129, 140, 147, 148, 152, 157, 174, 181, 198, 206, 211, 215, 220, 223, 245, 250, 252, 254, 279, 280, 283, 295, 298, 298, 302, 315, 319, 329, 331, 343, 344, 346, 357, 360, 366, 368, 368, 375, 375, 387, 397, 399, 409, 414, 416, 425, 428, 436, 438, 443, 448, 448, 451, 458, 459, 463, 475, 485, 485, 493, 498, 505, 509, 520, 533, 534, 550, 558, 564, 570, 572, 579, 580, 585, 587, 622, 633, 649, 656, 663, 666, 675, 676, 709, 755, 757, 782, 790, 791, 792]}, "(ζ, ζ, 0)": {"ζ = 0": [0, 0, 0, 120, 120, 159, 159, 163, 191, 192, 218, 227, 228, 228, 248, 257, 264, 265, 283, 284, 284, 284, 292, 304, 311, 314, 333, 334, 340, 340, 342, 347, 378, 379, 379, 389, 391, 400, 401, 410, 412, 412, 419, 429, 431, 431, 434, 443, 443, 449, 461, 463, 465, 465, 465, 465, 477, 477, 480, 484, 489, 489, 501, 501, 512, 517, 524, 555, 559, 559, 564, 572, 584, 603, 614, 616, 621, 636, 636, 642, 645, 671, 680, 745, 745, 746, 752, 766, 783, 820], "ζ = 1/3*": [141, 141, 148, 148, 148, 161, 167, 188, 188, 199, 210, 210, 234, 234, 239, 239, 255, 263, 272, 273, 273, 292, 295, 295, 309, 309, 316, 316, 348, 348, 353, 356, 356, 362, 362, 370, 385, 388, 391, 395, 395, 401, 401, 403, 403, 413, 429, 430, 430, 442, 442, 446, 446, 450, 450, 466, 471, 473, 491, 491, 505, 508, 525, 526, 526, 542, 542, 563, 571, 571, 575, 575, 580, 590, 599, 599, 633, 650, 661, 661, 673, 673, 676, 706, 771, 771, 778, 778, 785, 792], "ζ = 1/2": [129, 140, 147, 148, 152, 157, 174, 181, 198, 206, 211, 215, 220, 223, 245, 250, 252, 254, 279, 280, 283, 295, 298, 298, 302, 315, 319, 329, 331, 343, 344, 346, 357, 360, 366, 368, 368, 375, 375, 387, 397, 399, 409, 414, 416, 425, 428, 436, 438, 443, 448, 448, 451, 458, 459, 463, 475, 485, 485, 493, 498, 505, 509, 520, 533, 534, 550, 558, 564, 570, 572, 579, 580, 585, 587, 622, 633, 649, 656, 663, 666, 675, 676, 709, 755, 757, 782, 790, 791, 792]}, "(0, 0, ζ)": {"ζ = 0": [0, 0, 0, 120, 120, 159, 159, 163, 191, 191, 220, 227, 228, 228, 248, 248, 257, 264, 283, 283, 284, 284, 292, 304, 311, 333, 333, 334, 340, 340, 341, 347, 378, 379, 379, 389, 389, 400, 400, 412, 412, 412, 419, 419, 431, 431, 434, 443, 443, 461, 461, 463, 464, 465, 465, 477, 477, 480, 484, 484, 489, 489, 501, 501, 506, 517, 517, 524, 559, 559, 572, 572, 584, 603, 616, 621, 621, 622, 636, 636, 648, 671, 745, 745, 746, 746, 746, 752, 783, 795], "ζ = 1/4*": [38, 38, 57, 104, 104, 148, 168, 168, 188, 188, 222, 231, 231, 231, 241, 245, 245, 257, 285, 285, 285, 285, 305, 310, 313, 334, 334, 338, 339, 339, 340, 352, 374, 374, 374, 379, 379, 395, 410, 410, 413, 413, 422, 422, 431, 431, 439, 446, 446, 458, 458, 459, 468, 468, 476, 476, 476, 483, 484, 484, 488, 488, 502, 502, 505, 514, 514, 519, 561, 561, 570, 570, 587, 601, 615, 619, 623, 623, 634, 634, 653, 669, 745, 745, 746, 746, 746, 751, 785, 793], "ζ = 1/2": [73, 73, 73, 73, 110, 110, 180, 180, 180, 180, 228, 228, 237, 237, 237, 237, 243, 243, 286, 286, 286, 286, 308, 308, 330, 330, 337, 337, 337, 337, 363, 363, 364, 364, 371, 371, 371, 371, 414, 414, 414, 414, 428, 428, 428, 428, 449, 449, 453, 453, 453, 453, 472, 472, 472, 472, 486, 486, 486, 486, 487, 487, 506, 506, 506, 506, 508, 508, 566, 566, 566, 566, 594, 594, 616, 616, 629, 629, 629, 629, 662, 662, 746, 746, 746, 746, 748, 748, 790, 790]}}, "density_of_states": {"bin_width_cm-1": 50, "percent_of_modes": [0, 1, 4, 5, 8, 8, 8, 11, 13, 9, 7, 9, 4, 5, 2, 6, 0]}, "mean_frequency_cm-1": 428, "mean_frequency_by_element_cm-1": {"Li": 445, "Ge": 299, "O": 426}, "debye_temperature_of_the_mean_frequency_K": 821, "widest_gap_cm-1": 0, "zero_point_energy_meV_per_atom": 79.6, "vibrational_free_energy_meV_per_atom": {"50 K": 80, "100 K": 79, "200 K": 74, "298 K": 63, "600 K": -4, "1000 K": -147}, "vibrational_entropy_J_per_K_mol_atoms": {"50 K": 0.3, "100 K": 1.9, "200 K": 7.7, "298 K": 13.7, "600 K": 28.0, "1000 K": 40.0}, "isochoric_heat_capacity_J_per_K_mol_atoms": {"50 K": 0.9, "100 K": 4.5, "200 K": 12.6, "298 K": 17.5, "600 K": 22.6, "1000 K": 24.1}, "isochoric_specific_heat_at_298_K_J_per_g_K": 1.17, "mean_on_site_force_constant_N_per_m": {"Li": 89, "Ge": 615, "O": 206}, "rms_displacement_along_one_axis_at_298_K_Å": {"Li": 0.103, "Ge": 0.065, "O": 0.081}, "rms_displacement_along_one_axis_at_0_K_Å": {"Li": 0.079, "Ge": 0.036, "O": 0.056}, "rms_displacement_by_axis_at_298_K_Å": {"Li": {"c": 0.102, "perpendicular to c": 0.103}, "Ge": {"c": 0.064, "perpendicular to c": 0.065}, "O": {"c": 0.08, "perpendicular to c": 0.081}}}, "ground_state": {"method": "r²SCAN", "program": "dft", "energy_above_hull_meV_per_atom": 4, "magnetic_order": "none"}, "notes_on_the_results": {"notes": ["The zone's boundary is listed only where a wave doubles the cell. The softest mode there has 42% of its kinetic energy on O, 36% on Ge and 22% on Li, and moves the atoms mostly perpendicular to c.", "The spectrum has no gap wider than 6 cm⁻¹.", "The remaining notes are on the crystal's structure and ground state.", "Learned potentials relaxed some other structures of this formula and put them higher, and DFT didn't calculate them, so one may still be lower."]}, "run_times": {"this_property": ["r²SCAN single point (30 atoms, 144 k-points): 20 s on 4 vCPUs (AMD EPYC).", "r²SCAN single point, 80 runs: from 11 s (30 atoms, 144 k-points) to 40 s (60 atoms, 72 k-points) on 16 vCPUs (AMD EPYC), summing to 33 min.", "r²SCAN DFPT permittivity and Born charges with their ground state (30 atoms, 75 k-points, further k-points of its own for the field's response): 4 s on one H100 GPU.", "phonopy, phonon spectrum and thermal properties from given force constants (30 atoms): 9 s on 4 vCPUs (AMD EPYC).", "phonopy, phonon density of states from given force constants (30 atoms): 5 s on 4 vCPUs (AMD EPYC).", "phonopy, phonon dispersion from given force constants (30 atoms): 2 s on 4 vCPUs (AMD EPYC).", "Together these used 8.9 vCPU-hours and 4 s of an H100."]}}